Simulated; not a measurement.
{"formula": "La4GeP2Se", "space_group": "P2/m", "property": "relaxed structure and formation energy", "method": {"name": "r²SCAN+rVV10", "program": "dft"}, "notes": ["A learned potential took the relaxation's first steps, and DFT finished it. No distortion of lower symmetry was looked for, except any that an order of spins or orbitals brings, so the crystal may be unstable against one.", "The hull is built from a list of measured and predicted phases of these elements, in the same method. Most of those were relaxed by a learned potential and then loosely by DFT, which in a few left the potential's cell as it was.", "The states at the Fermi level are averaged over about 0.1 eV.", "A label such as La1 counts that element's sites, in the structure's order.", "Our list of phases has no other structure of this formula, so none was compared."], "structure": {"cell": {"a": 7.484, "b": 4.301, "c": 7.497, "beta": 109.23}, "sites": [["La", "2m", 0.2414, 0, 0.7392], ["La", "2n", 0.251, 0.5, 0.2576], ["Ge", "1a", 0, 0, 0], ["P", "1f", 0, 0.5, 0.5], ["P", "1g", 0.5, 0, 0.5], ["Se", "1e", 0.5, 0.5, 0]], "relaxed_in": "r²SCAN+rVV10", "before_relaxation": {"source": "a calculated one from the Alexandria database", "space_group": "P2/m", "cell": {"a": 7.498, "b": 4.297, "c": 7.516, "beta": 109.16}, "sites": [["La", "2m", 0.2419, 0, 0.7381], ["La", "2n", 0.2522, 0.5, 0.2594], ["Ge", "1a", 0, 0, 0], ["P", "1f", 0, 0.5, 0.5], ["P", "1g", 0.5, 0, 0.5], ["Se", "1e", 0.5, 0.5, 0]]}}, "values": {"formation_energy_eV_per_atom": -1.753, "energy_above_hull_meV_per_atom": 18, "cohesive_energy_eV_per_atom": 5.6, "band_gap_eV": 0.0, "states_at_fermi_level_per_eV_per_atom": 0.16, "unenhanced_sommerfeld_coefficient_mJ_per_K2_per_mol_of_atoms": 0.37, "density_g_per_cm3": 5.61, "volume_Å3_per_atom": 28.48, "magnetic_order": "none", "dimensions_of_bonding": 3, "is_polar": false, "nearest_neighbours_Å": {"La–P": 3.0, "La–Ge": 3.07, "La–Se": 3.09}, "neighbours": {"La1": "3 P (2 at 3.00 and 1 at 3.04 Å), 1 Ge at 3.07 Å and 2 Se at 3.11 Å", "La2": "3 P (1 at 3.01 and 2 at 3.03 Å), 2 Ge at 3.08 Å and 1 Se at 3.09 Å [LaP₃Se, with angles of 90, 91 and 179°]", "Ge": "6 La (2 at 3.07 and 4 at 3.08 Å) [octahedron]", "P1": "6 La (4 at 3.00 and 2 at 3.01 Å)", "P2": "6 La (4 at 3.03 and 2 at 3.04 Å)", "Se": "6 La (2 at 3.09 and 4 at 3.11 Å)"}, "lowest_mixture_of_other_formulas": [{"formula": "La6P5Se", "space_group": "C2/m", "share_of_atoms": 0.5, "formation_energy_eV_per_atom": -1.948, "structure_is_from": "Alexandria"}, {"formula": "La4GePSe2", "space_group": "P2/m", "share_of_atoms": 0.333, "formation_energy_eV_per_atom": -1.91, "structure_is_from": "Alexandria"}, {"formula": "LaGe", "space_group": "Cmcm", "share_of_atoms": 0.167, "formation_energy_eV_per_atom": -0.961, "structure_is_from": "the Materials Project"}], "energy_above_that_mixture_meV_per_atom": 18}, "notes_on_the_results": {"notes": ["Through its 3 P and 2 Se, La1 shares edges with 8 La, and corners with 9 La (La–P/Se–La 91 to 180°). Through its 3 P and 1 Se, La2 shares edges with 5 La, and corners with 10 La (La–P/Se–La 91 to 180°). That count leaves out Ge.", "The formation energy is relative to double hcp La, diamond Ge, black P (measured enthalpies usually start from red P or else from white P, which lies higher) and trigonal Se.", "No lower state came from starting with parallel or opposed spins.", "It has no gap, as the valence and conduction bands overlap, by at least 0.56 eV."], "on_the_method": {"known_error": "On compounds with a large volume per atom in our tests, it missed measured formation enthalpies by 0.06 eV per atom and volumes by 1.7% on average. Its competing phases and elements may have used any of our builds. Put on one zero, their energies agreed within 0.13 meV per atom in nine of ten, but about one magnetic run in fifty ended in another state."}}, "run_times": {"relaxation_and_ground_state": ["The learned potential PET-MAD, first guess at the structure, which DFT may not use (8 atoms): 10 s on 4 vCPUs (Intel Xeon).", "r²SCAN+rVV10 single point, 2 runs (8 atoms): 16 s (48 k-points, spin-polarised) and 33 s (128 k-points, light settings) on 4 vCPUs (Intel Xeon).", "r²SCAN+rVV10 single point, 8 runs: from 5 s (8 atoms, 128 k-points, spin-polarised, light settings) to 19 s (16 atoms, 64 k-points, spin-polarised, light settings) on 16 vCPUs, summing to 96 s.", "r²SCAN+rVV10 relaxation (8 atoms, 168 k-points, 4 steps): 13 s on 16 vCPUs (Intel Xeon).", "r²SCAN+rVV10 single point with band energies, 3 runs (8 atoms, 224 k-points): from 6 s (bands at 30 k-points) to 16 s (bands at 311 k-points) on 16 vCPUs, summing to 31 s.", "Together these used 41 vCPU-minutes."]}}